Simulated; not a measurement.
{"formula": "WMoTeSeS2", "space_group": "P3m1", "property": "lattice thermal conductivity", "of": {"temperature_K": 300}, "method": {"name": "the phonons' Boltzmann equation with three-phonon, four-phonon and isotope scattering but none by electrons, and wave-like tunnelling between branches, on forces from r²SCAN+rVV10", "program": "The DFT code, phono3py 4.13 and FourPhonon 1.3, with our own scripts for the force constants", "known_error": "In our test of r²SCAN+rVV10 near 300 K on 14 crystals of layers or chains, and none of molecules, it was typically a factor of 1.4 from the measured value, and mostly too high. None of those was a metal or a magnet, or held hydrogen."}, "notes": ["W and Mo are ordered here on sites with like surroundings, over which a real sample may mix them at random. The conductivity is the ordered model's. Scattering by disorder is left out, so the disordered alloy's may be several times lower, above all where it mixes unlike masses.", "The conductivity is a mean over directions, for the perfect lattice as it is at 0 K, whether or not that survives to this temperature.", "The force constants were fitted to the forces in 118 randomly displaced supercells, without the long-range forces of Born charges, which need a gap.", "Across weak bonds the value is the least sure: in three layered crystals, other random supercells moved it by 11 to 24%, and the ratio of the best direction to the worst by up to 37%.", "The strongest bonds set the cubic forces' share, which says little of a loosely held atom.", "The carriers' medians are weighted by the heat that each mode carries, and that of the free path needn't be the product of the other two. These medians follow whichever modes still carry the heat, so more scattering can raise them.", "The carriers' speed along a direction is only its part that way, and the figures that name no direction are of the mean.", "Branches are counted from the lowest at each wavevector.", "The phonons' mesh has 675 wavevectors, and a listed mode's share of the heat is that of all its equivalent wavevectors together. The modes nearest Γ also stand for the longer waves that the mesh misses, so their shares, and those of the lowest frequencies, depend on the mesh.", "The grains' walls are taken to scatter every phonon. The values by axis within one grain include tunnelling.", "An element's sites are numbered in the order in which the structure lists them.", "The heat capacity and the diffusivity too are the vibrations' alone.", "The supercells' electrons are smeared by 0.2 eV, which weakens any anomaly that comes from the Fermi surface.", "Wavevectors q are in the reciprocal axes of the conventional cell.", "The values leave out spin–orbit coupling."], "caution": "Some of these results are doubtful; see the notes after them.", "values": {"conductivity_W_per_m_K": 43, "conductivity_by_axis_W_per_m_K": {"a": 64, "b": 64, "c": 0.74}, "isotopically_pure_conductivity_W_per_m_K": 49, "conductivity_in_100_nm_grains_W_per_m_K": 17, "conductivity_by_axis_within_one_100_nm_grain_W_per_m_K": {"a": 26, "b": 26, "c": 0.22}, "frequency_below_which_heat_is_carried_in_100_nm_grains_cm-1": {"50%": 99, "90%": 153}, "percent_of_heat_by_the_lowest_three_branches_in_100_nm_grains": 19, "lattice_thermal_diffusivity_mm2_per_s": 23, "isochoric_heat_capacity_MJ_per_m3_K": 1.82, "heat_carriers": {"median_free_path_nm": 180, "median_speed_km_per_s": 2.7, "median_lifetime_ps": 41, "percent_of_heat_capacity_that_carries_half_the_heat": 4.6}, "heat_carriers_along_the_best_direction": {"median_speed_km_per_s": 2.4, "median_lifetime_ps": 41, "percent_of_heat_capacity_that_carries_half_the_heat": 3.0}, "heat_carriers_along_the_worst_direction": {"median_speed_km_per_s": 1.3, "median_lifetime_ps": 140, "percent_of_heat_capacity_that_carries_half_the_heat": 0.04}, "frequency_below_which_heat_is_carried_cm-1": {"50%": 85, "90%": 135}, "percent_of_heat_by_frequency_cm-1": {"0 to 40": 13, "40 to 60": 16, "60 to 80": 15, "80 to 100": 17, "100 to 120": 18, "120 to 140": 11, "140 to 160": 5, "over 160": 4}, "percent_of_heat_by_branch": {"1": 6, "2": 7, "3": 6, "4": 7, "5": 8, "6": 7, "7 to 36": 59}, "modes_that_carry_the_most_heat": [{"branch": 7, "at": "q = (1/15, 0, 0)", "equivalent_wavevectors": 6, "frequency_cm-1": 39, "speed_km_per_s": 3.6, "lifetime_ps": 120, "percent_of_heat": 1.4}, {"branch": 10, "at": "q = (2/15, 1/15, 1/3)", "equivalent_wavevectors": 12, "frequency_cm-1": 99, "speed_km_per_s": 3.6, "lifetime_ps": 75, "percent_of_heat": 1.1}, {"branch": 10, "at": "q = (2/15, 1/15, 0)", "equivalent_wavevectors": 12, "frequency_cm-1": 99, "speed_km_per_s": 3.6, "lifetime_ps": 74, "percent_of_heat": 1.1}, {"branch": 10, "at": "q = (1/15, 2/15, 1/3)", "equivalent_wavevectors": 12, "frequency_cm-1": 99, "speed_km_per_s": 3.6, "lifetime_ps": 73, "percent_of_heat": 1.1}, {"branch": 9, "at": "q = (1/15, 0, 1/3)", "equivalent_wavevectors": 6, "frequency_cm-1": 43, "speed_km_per_s": 4.5, "lifetime_ps": 110, "percent_of_heat": 1.0}, {"branch": 9, "at": "q = (0, 1/15, 1/3)", "equivalent_wavevectors": 6, "frequency_cm-1": 43, "speed_km_per_s": 4.4, "lifetime_ps": 110, "percent_of_heat": 1.0}, {"branch": 2, "at": "q = (1/15, 0, 0)", "equivalent_wavevectors": 6, "frequency_cm-1": 25, "speed_km_per_s": 3.0, "lifetime_ps": 130, "percent_of_heat": 0.9}, {"branch": 12, "at": "q = (1/15, 1/15, 1/3)", "equivalent_wavevectors": 12, "frequency_cm-1": 83, "speed_km_per_s": 5.3, "lifetime_ps": 32, "percent_of_heat": 0.9}], "heat_capacity_weighted_anharmonic_linewidth_percent_of_frequency": 0.26, "cubic_forces_at_classical_thermal_displacements_percent_of_harmonic": 12, "four_phonon_percent_of_heat_carrying_phonons_scattering": 3, "tunnelling_percent_of_conductivity": 0}, "structure": {"cell": {"a": 3.288, "c": 26.155}, "sites": [["W", "1a", 0, 0, 0], ["W", "1b", "1/3", "2/3", 0.2579], ["Mo", "1a", 0, 0, 0.5145], ["Mo", "1b", "1/3", "2/3", 0.7569], ["Te", "1a", 0, 0, 0.1851], ["Te", "1a", 0, 0, 0.3308], ["Se", "1a", 0, 0, 0.6933], ["Se", "1a", 0, 0, 0.8204], ["S", "1b", "1/3", "2/3", 0.0583], ["S", "1b", "1/3", "2/3", 0.4564], ["S", "1b", "1/3", "2/3", 0.5726], ["S", "1b", "1/3", "2/3", 0.9417]], "relaxed_in": "r²SCAN+rVV10", "starting_structure": "a calculated one from the Alexandria database"}, "ground_state": {"method": "r²SCAN+rVV10", "program": "dft", "energy_above_hull_meV_per_atom": 94, "magnetic_order": "none"}, "notes_on_the_results": {"notes": ["In r²SCAN+rVV10 the crystal has no gap, or one of under 0.1 eV. Heat that electrons carry, which is most of a good metal's, is left out, and so is their scattering of phonons. In our test, InAs, InSb and black phosphorus, whose calculated gaps are under 0.1 eV, came within 13% of their measured conductivities. Cu, TiC and θ-TaN came within 15% of the lattice's part in published calculations that have that scattering, but W was 4 times as high. Al was about 2 to 3.5 times as high as published even without it. TiN, HfN, TaC and NbC, which were checked for their high values, were 4 to 9 times as high as published lattice parts.", "The conductivity would be 4% higher without four-phonon scattering, and 24% lower in the relaxation-time approximation.", "Our own correction for the longest sound waves, which phono3py's mesh samples poorly, gives 3% of the conductivity.", "By the fitted force constants, the lowest optical mode at Γ is 16 cm⁻¹, moving the atoms mostly perpendicular to c, with 32% of its kinetic energy on Se (16% on Se1 and 16% on Se2), 27% on Te (13% on Te2 and 13% on Te1), 21% on W (19% on W2) and 19% on Mo (19% on Mo2); and the lowest mode of the waves that double the cell, at A, is 8 cm⁻¹, moving the atoms mostly perpendicular to c, with 45% of its kinetic energy on W (29% on W2 and 16% on W1) and 40% on Te (20% on Te1 and 20% on Te2). Under 40 cm⁻¹ the fit can be off by tens of cm⁻¹, and can hide a weak instability. A mode can be low because its atoms are heavy, so these shares needn't show which atom is held most loosely.", "In its harmonic spectrum, by frozen waves, a mode at Γ or on the zone's boundary is too soft, beside the calculation's noise, to be sure of its frequency or that it's real.", "The remaining notes are on the crystal's structure and ground state.", "The crystal's relaxation moved far from the starting structure.", "Another structure of this formula, one from the Materials Project in space group P3m1 too but with its atoms arranged differently, lies 35 meV per atom below the crystal.", "The ground state's bands, in r²SCAN+rVV10, touch or overlap only slightly, and that functional can close a real gap.", "Spin–orbit coupling takes the ground state's density of states at the Fermi level from 0.06 to 0.08 per eV per atom."]}, "run_times": {"this_property": ["Drawing of randomly displaced supercells: 1 s on 4 vCPUs (Intel Xeon).", "r²SCAN+rVV10 single point, 122 runs: from 13 s (36 atoms, 24 k-points) to 92 s (60 atoms, 48 k-points) on 16 vCPUs, summing to 57 min.", "phono3py and FourPhonon, phonon Boltzmann transport with three-phonon scattering and randomly sampled four-phonon processes, after a fit of force constants to given forces (12 atoms, 675 three-phonon q-points): 5.3 min on 16 vCPUs (AMD EPYC).", "Together these used 17 vCPU-hours."]}}